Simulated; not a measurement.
{"material": "amorphous Si₈₁Al₁₉ oxide", "family": "silicate, aluminate and oxynitride glasses", "design": {"Al": 19, "Mg": 0, "Sr": 0, "La": 0, "Y": 0, "Sc": 0, "Ta": 0, "Ti": 0, "nitrogen": 0}, "nominal_atomic_percent": {"Si": 27.88, "Al": 6.54, "O": 65.58}, "method": "A learned potential (a NEP fitted to r²SCAN) cooled 16 melts of about 398 atoms from 4010 K at 7 K/ps in LAMMPS. Anions were kept from pairing in the melts, and any percentage of N in the name is of the anions. The densities and neighbours are the potential's, at 300 K, over the 16 that stayed amorphous. The mean coordination counts the anions around a cation, which lie within 2.4 Å of Al and 2.1 Å of Si. The neighbours are counted in the same way. The rest are means over small cells, which the potential quenched faster. r²SCAN in the DFT code relaxed the atoms without spin, in a cell whose volume the potential had set, and HSE06 was run on the result. A gap lies between a cell's highest filled and lowest empty levels at Γ, so tail and defect states count. The formation energy is from the elements' crystals and O₂ and N₂ molecules, with no correction. The quench is many orders of magnitude faster than any real melt's, and the glass has no hydrogen or pores, so a deposited film may be denser or lighter. This composition may crystallise or unmix when it is really melted.", "check_against_measurements": {"summary": "This method's density was compared with 56 measurements on bulk silicate, aluminate and oxynitride glasses, of which 23 were new after the potential's last refit. It was 4% low on average and 11% low at worst, in the only glass with Ta, and a change between two glasses was off by 3.7% (root mean square). Only one glass had Ti, and every one with nitrogen also had Mg, Sr, Sc, Y or La. The number density is the same quantity over the known mean mass, so it has the same errors. No deposited film was compared, and nor was any gap, formation energy or coordination number.", "properties": {"density": {"bar": "met", "least_change_taken_as_resolved": "8%"}, "number density": {"bar": "met", "least_change_taken_as_resolved": "8%"}}}, "density_g_per_cm3": {"mean": 2.246, "standard_error": 0.012}, "atoms_per_nm3": {"mean": 67.321, "standard_error": 0.37}, "mean_coordination": {"mean": 4.014, "standard_error": 0.003}, "formation_energy_ev_per_atom": {"mean": -2.933, "standard_error": 0.008}, "r2scan_gap_ev": {"mean": 4.905, "standard_error": 0.203}, "hse06_gap_ev": {"mean": 6.011, "standard_error": 0.202}, "each_glass_density_g_per_cm3": [2.277, 2.249, 2.305, 2.273, 2.22, 2.263, 2.229, 2.273, 2.127, 2.246, 2.265, 2.194, 2.274, 2.331, 2.196, 2.208], "neighbours": {"Al": {"O": {"number": 4.075, "distance_angstrom": 1.794}}, "Si": {"O": {"number": 4.0, "distance_angstrom": 1.626}}}, "small_cells": {"asked": 6, "relaxed": 6, "with_hse06": 6, "whose_relaxation_ended_early": 0, "with_crystalline_order": 0}, "run_times": ["a learned potential's quench at 7 K/ps in LAMMPS, 4 melts to a run, 4 runs (398 to 401 atoms): 3,487 to 4,278 s each on 4 vCPUs (AMD EPYC).", "a learned potential's quench of 6 small cells in LAMMPS (81 atoms): 221 s on 4 vCPUs (AMD EPYC).", "r²SCAN relaxation, 6 runs (79 to 81 atoms): 23 to 56 s each on 16 vCPUs (Intel Xeon).", "r²SCAN single point, 6 runs (79 to 81 atoms): 6 to 12 s each on 16 vCPUs (Intel Xeon).", "HSE06 single point, 6 runs (79 to 81 atoms): 12 to 32 s each on 16 vCPUs (AMD EPYC, Intel Xeon)."]}